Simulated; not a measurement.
{"property": "binding of a point defect to a dislocation", "host": "InP", "host_structure": "zinc-blende", "dislocation": "perfect screw dislocation", "burgers_vector": "1/2⟨110⟩, 4.18 Å long", "line": "⟨110⟩", "form": "glide set, reconstructed with a double period, which in r²SCAN lies 0.01 eV/Å above the lowest form found", "defect": "interstitial Li", "series": ["Interstitials at the perfect screw dislocation (glide set) in InP, by defect", "Interstitial Li at the dislocations of InP, by dislocation"], "definition": "The defect's energy in the perfect crystal less that at its best place found at the core, each over the same cell without it, so that a positive value means attraction. The defect is defined by the atoms added and removed, and may take any shape. The main value has the Fermi level at the middle of each method's own gap, and on each side the charge that HSE06 makes stable there, among those found. The cores' own bands keep their filling.", "cell": "A periodic cell of 576 atoms, 16.7 Å long along the line, has two straight dislocations of opposite sign. Each lies 20 Å from the nearest other, and the cell was strained to cancel its mean stress, except along the line. They were begun undissociated, and the cell is too small for widely split partials. One dislocation takes the defect.", "method": "Plane-wave PAW DFT in our DFT code, at 0 K, with no vibrations or spin–orbit coupling. Every run has a cutoff of 330 eV (the middle of its fade, and below the program's default for many elements) and Gaussian smearing of 0.01 eV. r²SCAN relaxed the structures, at its own lattice. The values in HSE06 and a dielectric-dependent r²SCAN hybrid (10.3% exact exchange, which is 1/ε∞ in r²SCAN) are single points on those. Each supercell's energy follows our DFT code's search for lower electronic states, magnetic ones included. The reference is a perfect supercell of 576 atoms with the same length along the line. Forces are under 0.02 eV/Å, at the k-point (¼, ¼, ¼). Charged cells have Kumagai and Oba's correction, with r²SCAN's static permittivity (a mean of 12.7), and the two cells are aligned by the potential at the atoms farthest from the cores. A charge counts only where our own test finds its carriers bound to the defect, and not spread through the cell or along a core. A carrier that only a hybrid's own relaxation would trap is missed.", "search": "At the core the learned potential PET-MAD made 96 relaxations, from unlike hollows and other places and from random leaps. At each charge of the main search another learned potential relaxed 76 starts. In 168 more in all, the interstitial had changed places with a near atom. DFT relaxed 23 structures: the lowest of those, and at other charges its own lowest and some with a bond opened, and some for their likeness to the crystal's best. The perfect crystal was searched likewise, with 5 in DFT.", "known_errors": "This kind of calculation missed its small check against measurements. In Si, r²SCAN binds neutral O 44% and neutral B 90% more strongly than measured, and neutral Au 53% more weakly, though measurements average over sites. A weaker check of sites, mostly against images of nitride alloys, passed with 9 of 10: in eight cases in GaN, AlN and diamond (four from one experiment) r²SCAN puts the solute on the observed side of the core, as its size alone would, and in GaN it picks the dislocation that gathers more Al, but not the one that gathers more Mg. Binding energies in other hosts, and the charge levels, are unchecked. In 15 repeats, a cell with 1.8 times the atoms changed r²SCAN's binding by 0.025 eV (3%) on average, and by up to 0.08 eV (20%) for a charged dopant in GaAs. In 5, a longer line changed it by 0.016 eV (1%) on average. In 29 random cases, two searches from different seeds, one twice as wide and neither with exchanges of atoms, gave main values within 0.05 eV in 25. For a vacancy and an interstitial in SiC they differed by 0.6 and 0.7 eV (19 and 66%). In 6 cases the energy at some charge differed by over 0.1 eV, so the other charges and the levels are less sure. On 67 bindings in 14 semiconductors, r²SCAN in VASP differed by 0.024 eV (2%) on average, and at most by 0.18 eV (43%), for Cu in InP. That leaves out five in which VASP ended in another spin state, and those in which it gave no value. In 58 tests of r²SCAN, PBEsol and RPBE on small cells, these settings gave forces within 0.5% of those at 600 eV with the default cores.", "charge": {"at_the_core": 1, "in_the_perfect_crystal": 1}, "binding_energy_eV": {"r²SCAN": 0.28, "HSE06": 0.26, "dielectric-dependent r²SCAN hybrid": 0.27}, "agreement": "All find attraction. They span 0.02 eV, or 7% of their mean size.", "by_charge": {"+3": {"r²SCAN at the core": "4 P + 5 In at 2.49–3.09 Å, 0.0 μB, but not stable while the clean core is neutral, so the core itself may hold these carriers", "r²SCAN in the perfect crystal": "not calculated"}, "+2": {"r²SCAN at the core": "4 P + 6 In at 2.50–3.11 Å, 1.0 μB, but not stable while the clean core is neutral, so the core itself may hold these carriers", "r²SCAN in the perfect crystal": "not calculated"}, "+1": {"r²SCAN at the core": "4 P + 4 In at 2.69–3.26 Å, 0.0 μB", "r²SCAN in the perfect crystal": "4 P + 6 In at 2.54–3.05 Å, 0.0 μB", "binding_eV": {"r²SCAN": 0.28, "HSE06": 0.26}}, "0": {"r²SCAN at the core": "4 P + 2 In at 2.58–3.07 Å, 1.0 μB", "r²SCAN in the perfect crystal": "leaves electrons in a band"}, "−1": {"r²SCAN at the core": "4 P at 2.47–2.96 Å, 0.0 μB", "r²SCAN in the perfect crystal": "leaves electrons in a band"}, "−3": {"r²SCAN at the core": "changes the other dislocation's bonds, probably by passing carriers to it", "r²SCAN in the perfect crystal": "not calculated"}}, "charge_levels": {"about": "Transitions between the charges that count, in eV above the perfect crystal's valence edge, so with no shallow, hydrogen-like ones. HSE06 has only the charges that r²SCAN makes stable in or near its gap, at the core or in the crystal. The core's are given only within the window in which the clean core stays neutral, as judged by the clean array's bands and by opening a bond to trap two carriers.", "r²SCAN": {"crystal's_gap": 1.03, "in_the_perfect_crystal": "none found", "window": [0.25, 0.93], "at_the_core": {"+1/−1": 0.81}, "binding_eV_with_the_Fermi_level_at_the_window's_ends": [0.28, 0.52]}, "HSE06": {"crystal's_gap": 1.36, "in_the_perfect_crystal": "none found", "window": [0.55, 1.25], "at_the_core": {"+1/−1": 1.05}, "binding_eV_with_the_Fermi_level_at_the_window's_ends": [0.26, 0.65]}}, "by_place": {"about": "r²SCAN's binding at each unlike place that it relaxed, with the charge +1 there and in the perfect crystal.", "columns": ["x from the core's middle (Å)", "y", "the clean site's volume (% over the crystal's)", "nearest atoms", "binding (eV)"], "rows": [[-1.6, 1.1, 3.6, "4 P + 4 In at 2.69–3.26 Å", 0.28], [-0.2, 2.1, 1.4, "5 P + 3 In at 2.58–3.17 Å", 0.24], [-1.2, 5.9, 0.9, "4 P + 5 In at 2.52–3.09 Å", 0.06], [6.3, -4.4, -0.3, "4 P + 6 In at 2.53–3.12 Å", -0.03]]}, "structures_in_r²SCAN": {"about": "Of the main states. Atoms are given in Å from the guest, with z along the line, and at the core y normal to {111}. The crystal's nearest neighbours are 2.56 Å apart. An interstitial's clean site is the six nearest atoms of the clean cell. A Löwdin charge depends on its basis, and suits only a comparison of the two places.", "clean_core": {"period_ang": 8.35, "in_8.35_ang_of_line": {"rings_of_3_4_5_or_7_atoms": {"5": 4, "7": 8}, "atoms_without_their_four_usual_neighbours": {"In bonded to 1 In and 3 P": 2, "P bonded to 3 In and 1 P": 2}}, "shortest_and_longest_bonds_ang": {"In–P": [2.52, 2.69], "P–P": [2.26, 2.26], "In–In": [2.95, 2.95]}, "least_and_greatest_bond_angle_deg": [90, 128]}, "at_the_core": {"ang_from_the_core's_middle": 2.0, "clean_site's_Voronoi_volume_percent_over_the_crystal's": 3.6, "electron's_potential_energy_at_the_clean_site_over_the_far_atoms'_eV": -0.06, "nearest_atoms": "4 P + 4 In at 2.69–3.26 Å", "host_atoms_that_moved_over_0.3_bonds": 0, "Lowdin_charge_e": 0.76, "moment_added_to_the_cell_muB": 0.0, "charge_correction_eV": 0.06, "atoms": ["Li 0.00 0.00 0.00", "P 2.00 -1.40 -1.14", "P 1.99 -1.40 1.14", "P -1.84 -1.10 -1.70", "P 0.37 2.11 1.71", "In 0.41 -0.25 -2.92", "In 0.37 -0.29 2.93", "In -3.21 -0.28 0.32", "In -0.87 3.12 -0.32", "P 0.39 2.29 -2.45", "P -2.00 -1.19 2.45", "P -3.26 2.26 -0.02", "In -1.81 -3.65 -1.15", "In 2.77 2.98 1.18"]}, "in_the_perfect_crystal": {"nearest_atoms": "4 P + 6 In at 2.54–3.05 Å", "host_atoms_that_moved_over_0.3_bonds": 0, "Lowdin_charge_e": 0.75, "moment_added_to_the_cell_muB": 0.0, "charge_correction_eV": 0.06, "atoms": ["Li 0.00 0.00 0.00", "P -1.20 0.84 2.07", "P -1.19 0.84 -2.08", "P 2.40 0.84 0.00", "P 0.00 -2.54 -0.01", "In 1.24 1.75 2.15", "In -2.48 1.75 0.00", "In -1.24 -1.76 2.14", "In 1.24 1.75 -2.15", "In -1.24 -1.76 -2.15", "In 2.49 -1.76 0.00"]}}, "run_times": ["r²SCAN relaxation of the host alone in the dipole's cell, with a search for lower electronic states, in our DFT code (576 atoms): 54 s on one H200.", "a search of a defect's sites and shapes, with the learned potential PET-MAD, 2 runs (576 atoms): 186 to 352 s each on 16 vCPUs (AMD EPYC).", "r²SCAN relaxation of the defect in the dipole's cell, with a search for lower electronic states, in our DFT code, 23 runs (577 atoms): 51 to 173 s each on one H100.", "relaxations with a learned potential, and not DFT, 14 runs (577 atoms): 6 to 20 s each on one shared H100.", "r²SCAN relaxation of the host after the guest has left, in the dipole's cell, with a search for lower electronic states, in our DFT code (576 atoms): 73 s on one H100.", "HSE06 single point of the defect in the dipole's cell, with a search for lower electronic states, in our DFT code, 4 runs (577 atoms): 124 to 129 s each on one H100.", "HSE06 single point of the host alone in the dipole's cell, with a search for lower electronic states, in our DFT code (576 atoms): 109 s on one H200.", "r²SCAN relaxation of carriers that the clean core traps, in the dipole's cell, with a search for lower electronic states, in our DFT code, 3 runs (576 atoms): 59 to 450 s each on one H200.", "r²SCAN relaxation of carriers that the clean core traps, in the dipole's cell, with a search for lower electronic states, in our DFT code (576 atoms): 65 s on one H100.", "HSE06 single point of carriers that the clean core traps, in the dipole's cell, with a search for lower electronic states, in our DFT code, 2 runs (576 atoms): 107 to 114 s each on one H200.", "dielectric-dependent r²SCAN hybrid single point of the defect in the dipole's cell, with a search for lower electronic states, in our DFT code (577 atoms): 170 s on one H100.", "dielectric-dependent r²SCAN hybrid single point of the host alone in the dipole's cell, with a search for lower electronic states, in our DFT code (576 atoms): 151 s on one H100.", "r²SCAN relaxation of the host alone in the perfect supercell, with a search for lower electronic states, in our DFT code (576 atoms): 46 s on one H100.", "r²SCAN relaxation of the defect in the perfect supercell, with a search for lower electronic states, in our DFT code, 5 runs (577 atoms): 48 to 64 s each on one H200.", "HSE06 single point of the defect in the perfect supercell, with a search for lower electronic states, in our DFT code (577 atoms): 107 s on one H200.", "HSE06 single point of the host alone in the perfect supercell, with a search for lower electronic states, in our DFT code (576 atoms): 111 s on one H200.", "dielectric-dependent r²SCAN hybrid single point of the defect in the perfect supercell, with a search for lower electronic states, in our DFT code (577 atoms): 148 s on one H200.", "dielectric-dependent r²SCAN hybrid single point of the host alone in the perfect supercell, with a search for lower electronic states, in our DFT code (576 atoms): 148 s on one H200."]}